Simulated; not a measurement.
{"formula": "CrAu4", "space_group": "I4/m", "property": "shifts of the vibrations at Γ with pressure", "method": {"name": "harmonic modes at Γ, from force constants by displacements in r²SCAN, in cells with 2% less and more volume, with the shape and atoms relaxed, in the same magnetic order", "program": "The DFT code, with our own scripts for the modes and their slopes", "known_error": "In our only test on a metal, Sb, the slope was nearly twice the measured one, while in 14 insulators without moments, half of 62 measured slopes, all under 10 cm⁻¹ per GPa, were met within 0.4."}, "notes": ["A Grüneisen parameter is −d ln ν/d ln V, and a slope is that times the frequency over the bulk modulus, both at zero pressure and 0 K.", "In our tests, two codes' Grüneisen parameters differed by up to 0.15 for lines above 170 cm⁻¹, and mostly by up to 0.4 for those from 90 to 150, and none under 90 was compared. For a line near 90 cm⁻¹ that pressure softens fast, they were −5.9 and −4.4.", "The k-points can move a metal's low modes far: in our tests a denser mesh raised one by half in one metal, and made a large imaginary one real in another.", "The values leave out spin–orbit coupling.", "The remaining notes are on the crystal's structure and ground state.", "r²SCAN can give a metal moments that are too large, or that the real one lacks, and can choose the wrong order."], "caution": "Some of these results are doubtful; see the notes after them.", "structure": {"cell": {"a": 6.444, "c": 4.108}, "sites": [["Cr", "2a", 0, 0, 0], ["Au", "8h", 0.2031, 0.397, 0]], "relaxed_in": "r²SCAN", "starting_structure": "a calculated one from the Materials Project"}, "values": {"highest_mode_slope_cm-1_per_GPa": 3.2, "highest_mode_gruneisen_parameter": 2.6, "least_gruneisen_parameter_of_modes_from_50_cm-1": 2.6, "modes": [{"frequency_cm-1": 66, "symmetry": "Bg", "allowed_in": "Raman", "gruneisen_parameter": 3.6, "slope_cm-1_per_GPa": 1.6, "kinetic_energy_and_motion": "Au 100%"}, {"frequency_cm-1": 81, "symmetry": "Ag", "allowed_in": "Raman", "gruneisen_parameter": 3.0, "slope_cm-1_per_GPa": 1.7, "kinetic_energy_and_motion": "Au 100%"}, {"frequency_cm-1": 91, "symmetry": "Bu", "allowed_in": "neither Raman nor infrared", "gruneisen_parameter": 3.6, "slope_cm-1_per_GPa": 2.3, "kinetic_energy_and_motion": "Au 100%"}, {"frequency_cm-1": 98, "symmetry": "Eu", "allowed_in": "infrared", "gruneisen_parameter": 3.0, "slope_cm-1_per_GPa": 2.1, "kinetic_energy_and_motion": "Au 92%"}, {"frequency_cm-1": 104, "symmetry": "Eg", "allowed_in": "Raman", "gruneisen_parameter": 3.3, "slope_cm-1_per_GPa": 2.4, "kinetic_energy_and_motion": "Au 100%"}, {"frequency_cm-1": 125, "symmetry": "Ag", "allowed_in": "Raman", "gruneisen_parameter": 3.0, "slope_cm-1_per_GPa": 2.7, "kinetic_energy_and_motion": "Au 100%"}, {"frequency_cm-1": 137, "symmetry": "Bg", "allowed_in": "Raman", "gruneisen_parameter": 2.8, "slope_cm-1_per_GPa": 2.7, "kinetic_energy_and_motion": "Au 100%"}, {"frequency_cm-1": 168, "symmetry": "Au", "allowed_in": "infrared", "gruneisen_parameter": 2.7, "slope_cm-1_per_GPa": 3.1, "kinetic_energy_and_motion": "Cr 94%"}, {"frequency_cm-1": 176, "symmetry": "Eu", "allowed_in": "infrared", "gruneisen_parameter": 2.6, "slope_cm-1_per_GPa": 3.2, "kinetic_energy_and_motion": "Cr 86%"}], "bulk_modulus_GPa": 143, "percent_change_of_axes_for_1_percent_of_volume": {"a": 0.32, "c": 0.36}}, "ground_state": {"method": "r²SCAN", "program": "dft", "energy_above_hull_meV_per_atom": 0, "magnetic_order": "antiferromagnetic"}, "notes_on_the_results": {"notes": ["If it's really a metal, free electrons largely hide the infrared lines.", "A separate calculation of its harmonic spectrum, by frozen waves, found no imaginary mode at its own wavevectors."]}, "run_times": {"this_property": ["r²SCAN relaxation in a fixed cell, 7 runs (10 atoms, 504 k-points, spin-polarised): from 17 s to 32 s (both of those: 1 step) on 16 vCPUs, summing to 2.6 min.", "r²SCAN finite-difference Γ-point phonons with their ground state, 3 runs (10 atoms, 504 k-points, spin-polarised): 7.1 to 10 min each on 16 vCPUs (AMD EPYC), summing to 26 min.", "Together these used 7.5 vCPU-hours."]}}